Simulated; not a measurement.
{"formula": "ZrN", "space_group": "Fm-3m", "property": "the elastic constants, and the bulk, shear and Young's moduli", "method": {"name": "small strains, starting from the crystal as relaxed in PBE", "program": "our DFT code", "run_in": "PBE", "as_run": ["Our DFT code strained the relaxed crystal, in PBE."], "in_general": "The cell is strained slightly along each independent direction, its atoms are relaxed, and the elastic constants are read from the stresses, in the ground state's own method and magnetic order. The moduli are Hill's means for a dense polycrystal at 0 K. They say how a perfect crystal gives at first, and nothing of when it yields or breaks. Our DFT code, VASP or ABINIT gives the forces and stresses, and our own scripts fit the constants to them. Outside our DFT code they also relax the atoms, and they correct VASP's stress for its cutoff."}, "notes": ["Our DFT code strained the relaxed crystal, in PBE."], "values": {"bulk_modulus_in_GPa": 251, "shear_modulus_in_GPa": 148, "Young's_modulus_in_GPa": 371}, "structure": {"cell": {"a": 4.595}, "sites": [["Zr", "4a", 0, 0, 0], ["N", "4b", 0.5, 0.5, 0.5]], "relaxed_in": "PBE", "starting_structure": "a measured one from the Crystallography Open Database"}, "notes_on_the_results": {"notes": ["Elastic constants in GPa (atoms relaxed under strains of about 2%): C₁₁ = 530, C₁₂ = 111, C₄₄ = 117.", "A polycrystal, by Hill's mean: bulk modulus 251 GPa, shear modulus 148 GPa, Young's modulus 371 GPa, Poisson's ratio 0.25."]}, "run_times": {"this_calculation": ["Our DFT code, PBE relaxation in a fixed cell for the elastic constants, 2 runs (2 atoms, 25×25×25 k-mesh, 1 step): 2 to 3 s each on 16 vCPUs (AMD EPYC)."]}}